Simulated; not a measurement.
{"formula": "BaBiAlS4", "space_group": "P2_1/m", "property": "Seebeck coefficient against doping and temperature", "of": {"carriers": "holes"}, "method": {"name": "Boltzmann equation at a constant relaxation time, on r²SCAN's bands with spin–orbit coupling and without rVV10", "program": "The DFT code and BoltzTraP2 26.3.1", "known_error": "In our only tests with gaps over 1 eV in r²SCAN, on three oxides and TiCoSb, whose gaps reach 2.2 eV, it fell short of all 14 measured coefficients, typically by a third. Our checks add no k-points between the lines that a note describes, so a value can occasionally be off by several times what they show, above all where many bands cross near an edge, as in a supercell."}, "notes": ["Each mass is that of one parabolic band with as many holes and the same conductivity or Seebeck coefficient.", "The values without an axis are for grains of all orientations side by side. In so low a symmetry the axes are the conductivity's principal ones, which are found anew at each doping and temperature.", "While one sign of carrier conducts, the coefficient depends on how the relaxation time changes with energy, and not on its length. The second set of values has scattering in proportion to the density of states, which in doped crystals missed measurements by more, nearly always falling short, and sometimes had the wrong sign.", "The highest power factor is sought among the dopings of 10¹⁷ to 10²¹ per cm³ that give the coefficient the carriers' own sign, and leave the Fermi level within 0.5 eV of the gap.", "Doping only moves the Fermi level in the static crystal's bands, which is crude at 10²¹ per cm³. Phonon drag and polarons are left out, and whether the crystal can be so doped or so heated isn't calculated.", "The remaining notes are on the crystal's structure and ground state.", "Without spin–orbit coupling, the gap in r²SCAN+rVV10 of a compound of Pb, Bi or Po can be far wider than the real one, as it is in PbTe and Bi₂Te₃.", "With spin–orbit coupling a gap in r²SCAN+rVV10 is usually too narrow, so it needn't be nearer the real one than the gap without."], "values": {"net_doping_per_cm3": [1e+18, 1e+19, 1e+20, 1e+21], "seebeck_coefficient_microvolt_per_K": {"300 K": [622, 424, 229, 63], "600 K": [700, 502, 305, 125], "900 K": [751, 553, 356, 169]}, "seebeck_coefficient_with_scattering_by_density_of_states_microvolt_per_K": {"300 K": [580, 382, 192, 21], "600 K": [653, 455, 258, 71], "900 K": [700, 502, 305, 116]}, "seebeck_coefficient_by_axis_microvolt_per_K": {"best conducting": {"300 K": [626, 428, 233, 57], "600 K": [696, 498, 300, 114], "900 K": [742, 544, 347, 157]}, "second": {"300 K": [606, 408, 213, 88], "600 K": [716, 518, 324, 166], "900 K": [780, 581, 385, 200]}, "third": {"300 K": [595, 397, 209, 100], "600 K": [721, 523, 330, 166], "900 K": [792, 594, 397, 214]}}, "conductivity_over_relaxation_time_1e18_per_ohm_m_s": {"300 K": [0.022, 0.22, 2.2, 17], "600 K": [0.017, 0.17, 1.7, 14], "900 K": [0.013, 0.13, 1.3, 11]}, "conductivity_over_relaxation_time_by_axis_1e18_per_ohm_m_s": {"best conducting": {"300 K": [0.053, 0.53, 5.3, 42], "600 K": [0.042, 0.42, 4.1, 32], "900 K": [0.032, 0.32, 3.1, 26]}, "second": {"300 K": [0.0098, 0.097, 0.92, 5.9], "600 K": [0.0074, 0.074, 0.72, 6.4], "900 K": [0.0065, 0.065, 0.64, 6.0]}, "third": {"300 K": [0.0034, 0.034, 0.3, 2.3], "600 K": [0.0026, 0.026, 0.25, 2.3], "900 K": [0.0023, 0.023, 0.23, 2.2]}}, "undoped_seebeck_coefficient_microvolt_per_K": {"900 K": 443}, "undoped_seebeck_coefficient_with_scattering_by_density_of_states_microvolt_per_K": {"900 K": 595}, "undoped_seebeck_coefficient_by_axis_microvolt_per_K": {"best conducting": {"900 K": 601}, "second": {"900 K": 160}, "third": {"900 K": -164}}, "undoped_conductivity_over_relaxation_time_1e18_per_ohm_m_s": {"900 K": 0.00011}, "undoped_conductivity_over_relaxation_time_by_axis_1e18_per_ohm_m_s": {"best conducting": {"900 K": 0.00024}, "second": {"900 K": 6.7e-05}, "third": {"900 K": 3.2e-05}}, "undoped_carriers_of_each_sign_per_cm3": {"900 K": 5800000000000000.0}, "fermi_level_below_the_valence_band_top_eV": {"300 K": [-0.13, -0.06, 0.0, 0.11], "600 K": [-0.31, -0.19, -0.07, 0.09], "900 K": [-0.52, -0.34, -0.16, 0.05]}, "conductivity_mass_in_electron_masses": {"300 K": [1.3, 1.3, 1.3, 1.7], "600 K": [1.6, 1.6, 1.7, 2.1], "900 K": [2.1, 2.1, 2.1, 2.5]}, "seebeck_mass_in_electron_masses": {"300 K": [2.7, 2.7, 2.7, 2.1], "600 K": [2.5, 2.5, 2.5, 2.4], "900 K": [2.5, 2.5, 2.5, 2.4]}, "highest_power_factor_over_relaxation_time_1e10_W_per_m_K2_s": {"300 K": 13, "600 K": 23, "900 K": 32}, "doping_at_that_power_factor_per_cm3": {"300 K": 2e+20, "600 K": 5e+20, "900 K": 9e+20}, "seebeck_coefficient_at_that_power_factor_microvolt_per_K": {"300 K": 165, "600 K": 174, "900 K": 174}, "gap_of_these_bands_eV": 1.87}, "structure": {"cell": {"a": 6.646, "b": 6.741, "c": 8.441, "beta": 108.15}, "sites": [["Ba", "2e", 0.2356, 0.25, 0.4417], ["Bi", "2e", 0.2744, 0.25, 0.9698], ["Al", "2e", 0.7321, 0.25, 0.8178], ["S", "2e", 0.9217, 0.25, 0.644], ["S", "2e", 0.9395, 0.25, 0.0824], ["S", "4f", 0.4943, 0.0055, 0.2277]], "relaxed_in": "r²SCAN+rVV10", "starting_structure": "a calculated one from the Alexandria database"}, "ground_state": {"method": "r²SCAN+rVV10", "program": "dft", "energy_above_hull_meV_per_atom": 58, "magnetic_order": "none"}, "notes_on_the_results": {"notes": ["The bands have a gap of 1.87 eV, against a gap of 2.29 eV without spin–orbit coupling.", "Within 0.3 eV of their top, the valence bands have maxima at Γ (one valley), at the zone-boundary point k = (0.5, 0, −0.5) (one valley), at a point near k = (0.28, 0.27, 0.21) (4 valleys, 0.13 eV lower), at a point near k = (0.25, 0.1, 0.21) (4 valleys, 0.19 eV lower) and further off at other points. Here k is in the reciprocal axes of the conventional cell. Valleys with a barrier of under 15 meV between them count as one. Where two bands cross, the interpolation can make the crossing look like a valley.", "The sums count the calculated bands' states within 1.2 eV of the band edges, with BoltzTraP2's limit on the Fermi function's argument (fd._FD_XMAX) set to 60. For the second set, our script finds the mean squared velocity at each energy in bins of 0.005 meV, on up to eight randomly shifted k-meshes.", "BoltzTraP2 interpolated the bands from 3,456 k-points that symmetry leaves distinct, and misses further points near the edges by about 1 meV. The crystal's lattice planes lie up to 8.0 Å apart, so each k-point near a band edge was put on a line of 16 across the zone, at right angles to those planes. As a check, the sums were repeated with lines of half as many, and with a Fourier series that is smoother from one line to the next, each time with other random shifts. That changes the given tables of Seebeck coefficients and conductivities by 4% or less, with a coefficient's size taken as at least 86 μV/K and at most 500.", "The undoped values hang on the gap, and the coefficient above all on the assumption that electrons and holes have the same relaxation time. At 900 K they hold only for a perfect crystal, since a real one's defects can outnumber so few carriers. At 300 and 600 K so few carriers cross the gap that they aren't given."]}, "run_times": {"this_property": ["r²SCAN single point (14 atoms, 24 k-points): 10 s on 4 vCPUs (AMD EPYC).", "r²SCAN single point (14 atoms, 120 k-points): 9 s on 16 vCPUs (AMD EPYC).", "r²SCAN single point with band energies, 2 runs (14 atoms, 24 k-points): 7 s (bands at 47 k-points) and 12 s (bands at 85 k-points) on 16 vCPUs (AMD EPYC).", "r²SCAN single point with band energies (14 atoms, 24 k-points, bands at 34 k-points): 22 s on 4 vCPUs (AMD EPYC).", "r²SCAN+SOC single point with band energies, 4 runs (14 atoms, 24 k-points): from 15 s (bands at 5 k-points) to 2.0 min (bands at 189 k-points) on 16 vCPUs (Intel Xeon), summing to 4.2 min.", "r²SCAN+SOC single point with band energies, 13 runs (14 atoms, 24 k-points): from 86 s (bands at 236 k-points) to 4.6 min (bands at 235 k-points) on 16 vCPUs (Intel Xeon), summing to 34 min.", "BoltzTraP2, band interpolation and Boltzmann transport (14 atoms, 12 bands, 3,456 irreducible k-points): 3.0 min on 16 vCPUs (AMD EPYC).", "BoltzTraP2, band interpolation and Boltzmann transport, 2 runs (14 atoms, 12 bands): 61 s (1,736 irreducible k-points) and 83 s (3,456 irreducible k-points) on 4 vCPUs (AMD EPYC).", "BoltzTraP2, band interpolation and search for valleys (14 atoms, 12 bands, 401 irreducible k-points): 10 s on 4 vCPUs (Intel Xeon).", "Together these used 11 vCPU-hours."]}}